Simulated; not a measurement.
{"formula": "Cs2VBr4Cl2", "space_group": "Fmmm", "property": "band gap", "method": {"name": "HSE06, without phonons or spin–orbit coupling", "program": "dft", "known_error": "In our tests on 44 magnetic insulators of 3d metals, HSE06 missed the measured gap, mostly an edge of absorption, by 0.7 eV on average, and was usually too wide."}, "notes": ["The least direct gap is taken within one spin.", "HSE06 can hold up moments and open a false gap in a compound that is really a metal, as many with one d electron or a mixed valence are.", "Coordinates of k are in the reciprocal axes of the conventional cell.", "The remaining notes are on the crystal's structure and ground state.", "r²SCAN+U+rVV10 can choose the wrong magnetic order, or give one to a crystal that really has none.", "A U can give moments to a compound with one d electron that really has none, as it does the metal SrVO₃, and VO₂, whose ions really pair.", "With a U, an order of the d orbitals can distort a crystal far more than it really does."], "caution": "The crystal's structure or ground state is in some doubt; see the notes after the results.", "values": {"band_gap_eV": 1.59, "gap_type": "between opposite spins", "valence_top_at": "Γ", "conduction_bottom_at": "zone-boundary point k = (0, 0, 1)", "least_direct_gap_eV": 1.75, "least_direct_gap_at": "Γ", "sizes_of_the_largest_moments_within_atomic_spheres_μB": {"V": 0.97}}, "structure": {"cell": {"a": 10.392, "b": 10.421, "c": 10.525}, "sites": [["Cs", "8f", 0.25, 0.25, 0.25], ["V", "4a", 0, 0, 0], ["Br", "8g", 0.24, 0, 0], ["Br", "8i", 0, 0, 0.2386], ["Cl", "8h", 0, 0.2209, 0]], "relaxed_in": "r²SCAN+U+rVV10 (U = 1 eV on V)", "starting_structure": "a calculated one from the Alexandria database"}, "ground_state": {"method": "r²SCAN+U+rVV10", "program": "dft", "energy_above_hull_meV_per_atom": 11, "band_gap_eV": 0.7, "magnetic_order": "ferromagnetic", "kind_of_order_is_decided_in_this_method": false}, "notes_on_the_results": {"notes": ["The valence top is in the minority spin, and the conduction bottom in the other.", "The remaining notes are on the crystal's structure and ground state.", "The crystal's structure is within 0.1 Å of space group I4/mmm.", "The crystal's relaxation began in space group I4/mmm with 9 atoms in the primitive cell, and didn't keep that symmetry.", "The magnetic order is undecided, since the lowest states are too close to rank with confidence. The spins lie 7.4 Å or more apart and hardly couple, so they would be paramagnetic at all but the lowest temperatures.", "The gap depends on the order: in r²SCAN+U+rVV10 and on the same k-points, another state, with opposed spins and no net moment, has a gap that is 0.13 eV wider."]}, "run_times": {"this_property": ["HSE06 single point with band energies (9 atoms, 3×3×3 k-mesh, bands at 5 k-points, spin-polarised): 27 s on 16 vCPUs (AMD EPYC)."]}}